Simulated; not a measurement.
{"formula": "C8H8Cl2N4Zn", "space_group": "Ccce", "property": "Seebeck coefficient against doping and temperature", "of": {"carriers": "holes"}, "method": {"name": "Boltzmann equation at a constant relaxation time, on HSE06's bands with spin–orbit coupling, as our own script fitted them to its levels and r²SCAN's", "program": "The DFT code and BoltzTraP2 26.3.1", "known_error": "In our only tests with gaps over 1 eV in r²SCAN, on three oxides and TiCoSb, whose gaps reach 2.2 eV, it fell short of all 14 measured coefficients, typically by a third. Our checks add no k-points between the lines that a note describes, so a value can occasionally be off by several times what they show, above all where many bands cross near an edge, as in a supercell."}, "notes": ["Each mass is that of one parabolic band with as many holes and the same conductivity or Seebeck coefficient.", "The values without an axis are for grains of all orientations side by side.", "While one sign of carrier conducts, the coefficient depends on how the relaxation time changes with energy, and not on its length. The second set of values has scattering in proportion to the density of states, which in doped crystals missed measurements by more, nearly always falling short, and sometimes had the wrong sign.", "The highest power factor is sought among the dopings of 10¹⁷ to 10²¹ per cm³ that give the coefficient the carriers' own sign, and leave the Fermi level within 0.5 eV of the gap.", "Doping only moves the Fermi level in the static crystal's bands, which is crude at 10²¹ per cm³. Phonon drag and polarons are left out, and whether the crystal can be so doped or so heated isn't calculated.", "The remaining notes are on the crystal's structure and ground state.", "The gap in r²SCAN+rVV10 is typically 20 to 30% too narrow, by our tests."], "structure": {"origin_choice": 2, "cell": {"a": 10.051, "b": 10.456, "c": 10.112}, "sites": [["Zn", "4a", 0, 0.25, 0.25], ["C", "16i", 0.1456, 0.171, 0.5069], ["C", "16i", 0.2423, 0.1724, 0.6047], ["N", "16i", 0.1536, 0.2487, 0.4026], ["H", "16i", 0.0616, 0.1065, 0.5127], ["H", "16i", 0.2354, 0.1096, 0.6895], ["Cl", "8f", 0, 0.0182, 0.25]], "relaxed_in": "r²SCAN+rVV10", "starting_structure": "a measured one from the Crystallography Open Database"}, "values": {"net_doping_per_cm3": [1e+18, 1e+19, 1e+20, 1e+21], "seebeck_coefficient_microvolt_per_K": {"300 K": [632, 434, 243, 89], "600 K": [719, 520, 324, 134], "900 K": [754, 556, 358, 160]}, "seebeck_coefficient_with_scattering_by_density_of_states_microvolt_per_K": {"300 K": [565, 367, 176, 25], "600 K": [660, 462, 265, 86], "900 K": [715, 516, 319, 130]}, "seebeck_coefficient_by_axis_microvolt_per_K": {"a": {"300 K": [632, 434, 243, 87], "600 K": [720, 521, 324, 136], "900 K": [757, 559, 361, 164]}, "b": {"300 K": [628, 431, 240, 84], "600 K": [713, 514, 317, 126], "900 K": [747, 549, 350, 152]}, "c": {"300 K": [635, 438, 247, null], "600 K": [null, null, null, null], "900 K": [null, null, null, null]}}, "conductivity_over_relaxation_time_1e18_per_ohm_m_s": {"300 K": [0.008, 0.079, 0.76, 5.6], "600 K": [0.0052, 0.052, 0.5, 4.1], "900 K": [0.0036, 0.035, 0.35, 2.9]}, "conductivity_over_relaxation_time_by_axis_1e18_per_ohm_m_s": {"a": {"300 K": [0.0084, 0.084, 0.81, 5.9], "600 K": [0.0055, 0.055, 0.53, 4.3], "900 K": [0.0038, 0.038, 0.37, 3.1]}, "b": {"300 K": [0.0081, 0.081, 0.77, 5.5], "600 K": [0.0051, 0.051, 0.49, 3.9], "900 K": [0.0034, 0.034, 0.33, 2.7]}, "c": {"300 K": [0.0074, 0.074, 0.71, null], "600 K": [null, null, null, null], "900 K": [null, null, null, null]}}, "fermi_level_below_the_valence_band_top_eV": {"300 K": [-0.13, -0.07, 0.0, 0.09], "600 K": [-0.32, -0.2, -0.08, 0.06], "900 K": [-0.54, -0.36, -0.18, 0.01]}, "conductivity_mass_in_electron_masses": {"300 K": [3.5, 3.5, 3.7, 5.0], "600 K": [5.4, 5.5, 5.6, 6.9], "900 K": [7.9, 8.0, 8.1, 9.6]}, "seebeck_mass_in_electron_masses": {"300 K": [2.9, 2.9, 3.0, 3.1], "600 K": [2.9, 2.9, 2.9, 2.6], "900 K": [2.5, 2.5, 2.5, 2.2]}, "highest_power_factor_over_relaxation_time_1e10_W_per_m_K2_s": {"300 K": 5.6, "600 K": 8.2, "900 K": 7.9}, "doping_at_that_power_factor_per_cm3": {"300 K": 4e+20, "600 K": 5e+20, "900 K": 7e+20}, "seebeck_coefficient_at_that_power_factor_microvolt_per_K": {"300 K": 151, "600 K": 186, "900 K": 196}, "gap_of_these_bands_eV": 3.59}, "ground_state": {"method": "r²SCAN+rVV10", "program": "dft", "energy_above_hull_meV_per_atom": 248, "magnetic_order": "none"}, "notes_on_the_results": {"notes": ["The bands are r²SCAN's, corrected by a fit to HSE06's own levels at 35 k-points. Near the edges the fit misses a point that is left out of it by about 8 meV, on average.", "The bands have a gap of 3.59 eV, against a gap of 2.50 eV in r²SCAN with spin–orbit coupling.", "Within 0.3 eV of their top, the valence bands have maxima at Γ (one valley).", "The sums count the calculated bands' states within 1.2 eV of the band edges, with BoltzTraP2's limit on the Fermi function's argument (fd._FD_XMAX) set to 60. For the second set, our script finds the mean squared velocity at each energy in bins of 0.005 meV, on up to eight randomly shifted k-meshes.", "BoltzTraP2 interpolated the bands from 139 k-points that symmetry leaves distinct, and misses further points near the edges by about 1 meV. The crystal's lattice planes lie up to 10.1 Å apart, so each k-point near a band edge was put on a line of 12 across the zone, at right angles to those planes. As a check, the sums were repeated with lines of half as many, and with a Fourier series that is smoother from one line to the next, each time with other random shifts. That changes the given tables of Seebeck coefficients and conductivities by 4% or less, with a coefficient's size taken as at least 86 μV/K and at most 500. Any that it changes by over 5%, or doesn't give, is null, as is an axis's coefficient wherever its conductivity is. So is any mass or power factor that rests on one, or itself changes by over 10%, or whose best doping isn't settled."]}, "run_times": {"this_property": ["r²SCAN single point (46 atoms, 32 k-points): 21 s on 4 vCPUs (AMD EPYC).", "r²SCAN single point (46 atoms, 72 k-points): 9 s on 16 vCPUs (AMD EPYC).", "r²SCAN single point with band energies, 2 runs (46 atoms, 32 k-points): 9 s (bands at 4 k-points) and 12 s (bands at 42 k-points) on 16 vCPUs (AMD EPYC).", "r²SCAN+SOC single point with band energies, 4 runs (46 atoms, 32 k-points): from 26 s (bands at 4 k-points) to 92 s (bands at 18 k-points) on 16 vCPUs, summing to 3.0 min.", "Gaussian-process model of a hybrid's correction to the bands, 3 runs: 1 to 2 s each on 4 vCPUs (AMD EPYC), summing to 5 s.", "HSE06+SOC single point with band energies, 3 runs (46 atoms, 8 k-points, light settings): from 3.0 min (bands at 9 k-points) to 4.0 min (bands at 12 k-points) on 32 vCPUs (Intel Xeon), summing to 10 min.", "r²SCAN+SOC single point with band energies, 2 runs (46 atoms, 32 k-points): 2.7 min (bands at 48 k-points) and 8.9 min (bands at 47 k-points) on 16 vCPUs (Intel Xeon).", "BoltzTraP2, band interpolation and Boltzmann transport, 3 runs (46 atoms, 20 bands): from 17 s to 23 s (both of those: 139 irreducible k-points) on 4 vCPUs (AMD EPYC), summing to 59 s.", "BoltzTraP2, band interpolation and search for valleys (46 atoms, 20 bands, 50 irreducible k-points): 4 s on 4 vCPUs (AMD EPYC).", "Together these used 9.5 vCPU-hours."]}}